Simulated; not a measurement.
{"step": "SiFI3* → SiI3* + F*", "face": "C54-TiSi₂(111)", "about": "Part of a network of reactions for the thermal atomic layer deposition of TiSi2 on itself. The slab was cut from the crystal at rev-vdW-DF2's lattice (a = 4.805, b = 8.267, c = 8.541 Å), and is 6.9 Å thick, with its lowest 42% of atoms held and Si outermost. In rev-vdW-DF2 it had the lowest surface energy of 26 endings of 9 low-index faces that aren't polar, each in its smallest cell, at chemical potentials midway between those of the film's equilibria with its two neighbouring solids. In rev-vdW-DF2's tests of this slab with Cl, CO and an adatom, a finer k-mesh than the energies' moved an energy of adsorption by up to 0.01 eV (1.1%), a wider cell (where the site was the same) by 0.006 eV (0.5%), and more held layers by 0.04 eV (3.5%), where the percentages are of those energies' mean size. The film is taken to be this form of the crystal, though it may grow in another, or be amorphous.", "method": "Plane-wave PAW DFT in our DFT code. rev-vdW-DF2 made the structures and vibrations, from starts that learned potentials proposed, and r²SCAN+rVV10, optB88-vdW and RPBE are single points on those structures. optB88-vdW is close kin to rev-vdW-DF2, so their agreement shows little, and RPBE has no dispersion, so it binds large fragments too weakly. A star marks what is adsorbed. Each fragment is alone in its cell on a clean face, where a film that grows is crowded and rough. Energies are electronic, with no zero-point energy unless they say so. The slab is Ti24Si48, with its lowest 30 atoms held, in a cell of 1.36 nm² by 25 Å, with a dipole correction. Its k-mesh is 2×2 shifted for structures and 3×3 for energies, which are extrapolated from a Gaussian smearing of 0.2 eV. Each energy had a search for lower electronic states. rev-vdW-DF2's also tested for a magnet, and the other methods have spin only where it found one. Wavenumbers are with the slab held still, so by the reduced mass the stretch of a bond to one of its atoms is too low, by up to about half where that atom is much the lighter. Reactants and products are each at their lowest found, and apart, from runs that aren't among those timed here. For a metal complex that any cycle doses, a whole silane, H2, O2, O3 and N2O, that is only among the forms in which it lands from the gas. Free molecules and solids were relaxed in rev-vdW-DF2 too, in cells and meshes of their own, and each method has one cutoff for them and the slab. Atoms count as bonded within 1.22 times the sum of their covalent radii plus 0.1 Å, and hollows of different stacking aren't told apart.", "search": "The learned potential PET-MAD began 36 scans and 80 guesses with the bonds half made, and refined the lowest. Another learned potential climbed from 32 copies of the lowest tops. DFT tried 3 of the lowest paths, and a lower one may exist. Moves between sites and conformers are taken to be faster than the step. One calculator jumped between all these structures, which is the likely cause of any warning on its trajectory's energy.", "known_errors": ["Against 15 barriers of small molecules on Ru, Rh, Ir and NiAl, derived from measurements (three are those of functionals that match molecular beams, one of them RPBE), the mean absolute error was 0.41 eV (46% of the mean size) in rev-vdW-DF2, 0.50 (55%) in r²SCAN+rVV10, 0.35 (39%) in optB88-vdW and 0.16 (18%) in RPBE. On average rev-vdW-DF2 put the 7 from the gas 0.56 eV (77%) too low, the 5 splittings on the surface 0.29 eV (31%) too low and the 3 recombinations 0.28 eV (22%) too high. In rev-vdW-DF2, 29 differences between them of over 0.2 eV (0.87 on average) were 58% off, and 86% had the right sign. So rev-vdW-DF2 missed our pass mark (0.2 eV and 25%, with differences under 50% off and 85% right in sign). RPBE met it. Trends between faces are barely tested. No measured case had a halogen, a precursor or a large ligand, or was on Mo or a silicide.", "A random 162 steps were searched again on PET-MAD alone, about three times as hard and from another seed. In rev-vdW-DF2 its top was over 0.1 eV lower (about 14% of a typical barrier) in 24, and that much higher in 11. Only 10 of the lower ones were converged saddles that lead to the products, and those were at most 0.5 eV lower.", "As a test of the program alone, VASP made r²SCAN+rVV10 single points on the same structures for 1099 steps of smaller fragments without spin. Its barriers differed from our DFT code's by a mean 0.004 eV (0.6% of their mean size), and by at most 0.03."], "outcome": "On the lowest proposed path DFT couldn't converge this step's saddle, so the barrier is only an estimate, which may be too high or too low. The top is no stationary point: DFT relaxed it with its reacting coordinates held where PET-MAD's path was highest, and with springs on any other bond within the adsorbate that was about to part. Its distances from the slab were held too, as a first relaxation slid away from that point or was otherwise unsound. ", "reaction_energy_eV": {"rev-vdW-DF2": -0.73, "r²SCAN+rVV10": -0.6, "optB88-vdW": -0.68, "RPBE": -0.65, "range": "0.13 eV, 20% of their mean size (0.13 eV without RPBE)", "signs": "agree"}, "in_rev-vdW-DF2": {"apart": {"SiFI3*": "I to 1 Ti", "F*": "F to 1 Si", "SiI3*": "I to 1 Si; Si to 1 Si and 1 Ti"}, "at_the_top": {"bonds_to_the_slab_Å": {"I3–Ti(s)": [2.9], "I3–Si(s)": [3.03]}, "own_bonds_Å": {"F1–Si2": 1.61, "Si2–I3": 2.58, "Si2–I4": 2.48, "Si2–I5": 2.46}, "bader_charge_e": -0.13, "bader_charges_e": {"F1": -0.85, "Si2": 1.78, "I3": -0.28, "I5": -0.41}, "work_function_eV": {"clean": 4.68, "with_it": 4.68}, "d_band_centre_of_the_bonded_atoms_when_clean_eV": 1.13, "largest_move_of_a_slab_atom_Å": 0.13, "wavenumbers_cm-1": "9 15 22 25 39 52 64 72 88 159 172 185 361 386 813", "structure_Å": "F1 0.00 0.00 4.65; Si2 0.34 -0.62 3.20; I3 0.53 1.65 1.97; I4 -1.53 -2.19 2.79; I5 2.50 -1.79 3.33; Ti(s) -0.01 1.54 -0.88; Si(s) 1.18 3.84 -0.01"}}, "notes": ["SiFI3* is taken as it lands from the gas, with no full bond from its Si to the slab. A form with one may be much lower, and may be the one in which it lands on another face.", "Past the top further bonds part, to give SiI* + F* + 2 I*, so the path doesn't end at the equation's products, and any backward rate follows only from detailed balance.", "In RPBE the reactant lies above the free molecule at this structure, so that method's rates here mean little."], "run_times": ["a search for a fragment's poses with the learned potential PET-MAD (77 atoms): 444 s on 16 vCPUs (Intel Xeon).", "a search for a step's saddles with the learned potential PET-MAD (77 atoms): 3,630 s on 16 vCPUs (Intel Xeon).", "rev-vdW-DF2 search for a saddle and its ends in our DFT code, with the learned potential PET-MAD choosing the steps (77 atoms): 4,150 s on 16 vCPUs (AMD EPYC).", "rev-vdW-DF2 relaxation of a slab in our DFT code (72 atoms): 25 s on 16 vCPUs (AMD EPYC).", "rev-vdW-DF2 single point on a slab in our DFT code, with a search for lower electronic states, 3 runs (72 to 77 atoms): 14 to 294 s each on 16 vCPUs (AMD EPYC, Intel Xeon).", "r²SCAN+rVV10 single point on a slab in our DFT code, with a search for lower electronic states, 2 runs (72 to 77 atoms): 85 to 323 s each on 16 vCPUs (AMD EPYC, Intel Xeon).", "optB88-vdW single point on a slab in our DFT code, with a search for lower electronic states, 2 runs (72 to 77 atoms): 27 to 73 s each on 16 vCPUs (AMD EPYC, Intel Xeon).", "RPBE single point on a slab in our DFT code, with a search for lower electronic states, 2 runs (72 to 77 atoms): 19 to 63 s each on 16 vCPUs (AMD EPYC, Intel Xeon).", "searches for saddles and their ends with a learned potential, and not DFT (77 atoms): 26 s on one shared H100.", "rev-vdW-DF2 relaxation of a held top in our DFT code, with the learned potential PET-MAD choosing the steps (77 atoms): 133 s on 16 vCPUs (Intel Xeon).", "rev-vdW-DF2 force constants of an adsorbate by finite differences in our DFT code (77 atoms): 415 s on 16 vCPUs (Intel Xeon)."]}